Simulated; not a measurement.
{"formula": "Eu5Ta4O15", "space_group": "P-3m1", "property": "relaxed structure and formation energy", "method": {"name": "r²SCAN", "program": "dft", "known_error": "On oxides and halides in our tests, it missed measured formation enthalpies by 0.07 eV per atom and volumes by 1% on average. Its competing phases and elements may have used any of our builds. Put on one zero, their energies agreed within 0.13 meV per atom in nine of ten, but about one magnetic run in fifty ended in another state."}, "notes": ["A learned potential took the relaxation's first steps, and DFT finished it. No distortion of lower symmetry was looked for, except any that an order of spins or orbitals brings, so the crystal may be unstable against one.", "The values with spin–orbit coupling rest on a further run, with no atom moved and the spins started along c. All the others leave it out.", "The hull is built from a list of measured and predicted phases of these elements, in the same method. Most of those were relaxed by a learned potential and then loosely by DFT, which in a few left the potential's cell as it was.", "In our tests the cohesive energies of 22 transition metals missed by 0.4 eV per atom on average, and a compound carries its elements' errors in proportion.", "A label such as Eu1 counts that element's sites, in the structure's order.", "The formation energy is relative to distorted bcc Eu (antiferromagnetic in r²SCAN), bcc Ta and O₂ molecules.", "A real form can lie above another if it is made at high pressure or temperature. DFT can also misrank two forms, as r²SCAN puts rutile above anatase, and hcp Co above bcc.", "r²SCAN can make the volume of a compound of divalent Eu 5% too small.", "r²SCAN can choose the wrong magnetic order in a metal."], "caution": "Some of these results are doubtful; see the notes after them.", "structure": {"cell": {"a": 5.638, "c": 11.475}, "sites": [["Eu", "1a", 0, 0, 0], ["Eu", "2d", "1/3", "2/3", 0.2255], ["Eu", "2d", "1/3", "2/3", 0.5587], ["Ta", "2c", 0, 0, 0.3174], ["Ta", "2d", "1/3", "2/3", 0.896], ["O", "3e", 0.5, 0, 0], ["O", "6i", 0.164, 0.836, 0.8055], ["O", "6i", 0.1701, 0.8299, 0.3928]], "relaxed_in": "r²SCAN", "before_relaxation": {"source": "a calculated one from the Materials Project", "space_group": "P-3m1", "cell": {"a": 5.702, "c": 11.537}, "sites": [["Eu", "1a", 0, 0, 0], ["Eu", "2d", "1/3", "2/3", 0.231], ["Eu", "2d", "1/3", "2/3", 0.5614], ["Ta", "2c", 0, 0, 0.3195], ["Ta", "2d", "1/3", "2/3", 0.8955], ["O", "3e", 0.5, 0, 0], ["O", "6i", 0.1647, 0.8353, 0.8026], ["O", "6i", 0.1703, 0.8297, 0.3957]]}}, "values": {"formation_energy_eV_per_atom": -3.279, "energy_above_hull_meV_per_atom": 25, "cohesive_energy_eV_per_atom": 6.84, "band_gap_eV": 0.0, "states_at_fermi_level_per_eV_per_atom": null, "unenhanced_sommerfeld_coefficient_mJ_per_K2_per_mol_of_atoms": null, "density_g_per_cm3": 9.06, "volume_Å3_per_atom": 13.16, "magnetic_order": "ferrimagnetic", "kind_of_order_is_decided_in_this_method": false, "net_moment_μB_per_formula_unit": 7.0, "formation_energy_with_spin_orbit_eV_per_atom": -3.277, "band_gap_with_spin_orbit_eV": 0.0, "states_at_fermi_level_with_spin_orbit_per_eV_per_atom": null, "dimensions_of_bonding": 3, "is_polar": false, "nearest_neighbours_Å": {"Ta–O": 1.87, "Eu–O": 2.48}, "neighbours": {"Eu1": "12 O (6 at 2.75 and 6 at 2.82 Å) [EuO₁₂ cuboctahedron]", "Eu2": "12 O (3 at 2.49, 6 at 2.84 and 3 at 3.06 Å) [EuO₁₂ cuboctahedron]", "Eu3": "12 O (3 at 2.48, 6 at 2.87 and 3 at 3.28 Å) [EuO₁₂ anticuboctahedron]", "Ta1": "6 O (3 at 1.87 and 3 at 2.13 Å) [TaO₆ octahedron, uneven bonds, angles 81 to 100°]", "Ta2": "6 O (3 at 1.95 and 3 at 2.02 Å) [TaO₆ octahedron]", "O1": "2 Ta at 2.02 Å (180° apart) and 4 Eu (2 at 2.82 and 2 at 3.06 Å)", "O2": "2 Ta at 1.95 and 2.13 Å (171° apart) and 4 Eu (1 at 2.75, 2 at 2.84 and 1 at 3.28 Å)", "O3": "1 Ta at 1.87 Å and 4 Eu (1 at 2.48, 1 at 2.49 and 2 at 2.87 Å)"}, "shortest_distances_of_other_pairs_Å": {"Eu–Ta": 3.42, "Eu–Eu": 3.52}, "lowest_mixture_of_other_formulas": [{"formula": "Eu2Ta2O7", "space_group": "Cmcm", "share_of_atoms": 0.764, "formation_energy_eV_per_atom": -3.303, "structure_is_from": "the Materials Project"}, {"formula": "Eu3TaO6", "space_group": "R-3", "share_of_atoms": 0.232, "formation_energy_eV_per_atom": -3.33, "structure_is_by_analogy": true}, {"formula": "Ta", "space_group": "P-42_1m", "share_of_atoms": 0.005, "formation_energy_eV_per_atom": -0.01, "lies_below_the_elements_reference": true, "structure_is_from": "the Materials Project"}], "energy_above_that_mixture_meV_per_atom": 15}, "notes_on_the_results": {"notes": ["Through its 12 O, Eu1 shares faces with 6 Eu and 8 Ta, and corners with 12 Eu. Through its 12 O, Eu2 shares faces with 7 Eu and 7 Ta, and corners with 9 Eu. Through its 12 O, Eu3 shares faces with 7 Eu and 4 Ta, and corners with 9 Eu and 3 Ta. Through its 6 O, Ta1 shares faces with 7 Eu, and corners with 3 Eu and 3 Ta (Ta–O–Ta 171°). Through its 6 O, Ta2 shares faces with 8 Eu, and corners with 6 Ta (Ta–O–Ta 171 to 180°).", "The crystal lies 25 meV per atom above another structure of this formula, one built by analogy with a form of Sr₅Ta₄O₁₅, in space group P-3c1. That structure has a formation energy of −3.304 eV per atom and 13.1 Å³ per atom, and is listed with 48 atoms in its primitive cell. On its own mesh of k-points, that structure's gap is zero in r²SCAN (a full calculation may find another magnetic order, and a gap that differs by about 1 eV).", "The relaxed crystal is itself among the listed phases, one from the Materials Project, and the Materials Project or the COD lists a sample in its space group.", "The magnetic order is undecided, since the lowest states are too close to rank with confidence.", "Any gap is under 0.05 eV, as the valence and conduction bands touch or nearly do. r²SCAN puts europium's filled 4f states too high, which often closes a gap, and then makes its magnetic order unreliable. In that functional the crystal's electrons nearly fill whole bands, so the real one may well be a semiconductor.", "With spin–orbit coupling it has no gap, as the valence and conduction bands, of both spins together, touch. Without it there is none, as they touch.", "No value is given for the states at the Fermi level or the Sommerfeld coefficient, since the states vary too steeply with energy there for an average to describe them."]}, "run_times": {"relaxation_and_ground_state": ["The learned potential PET-OMat, first guess at the structure, which DFT may not use (24 atoms): 9 s on 4 vCPUs (AMD EPYC).", "r²SCAN single point, 3 runs (24 atoms, spin-polarised): from 18 s to 20 s (both of those: 75 k-points, light settings) on 4 vCPUs (AMD EPYC), summing to 57 s.", "r²SCAN single point, 27 runs (spin-polarised): from 7 s (24 atoms, 108 k-points, light settings) to 55 s (48 atoms, 225 k-points) on 16 vCPUs (AMD EPYC), summing to 7.3 min.", "r²SCAN relaxation (24 atoms, 196 k-points, spin-polarised, 7 steps): 37 s on 16 vCPUs (AMD EPYC).", "r²SCAN single point with band energies, 3 runs (24 atoms, 450 k-points, spin-polarised): from 29 s (bands at 18 k-points) to 62 s (bands at 112 k-points) on 16 vCPUs (AMD EPYC), summing to 2.2 min.", "r²SCAN single point with density of states (24 atoms, 75 k-points, 600-point k-mesh for the density of states, spin-polarised): 27 s on 16 vCPUs (AMD EPYC).", "r²SCAN+SOC single point with density of states (24 atoms, 75 k-points, 600-point k-mesh for the density of states): 5.5 min on 16 vCPUs (AMD EPYC).", "r²SCAN+SOC single point with band energies (24 atoms, 75 k-points, bands at 14 k-points): 42 s on 16 vCPUs (AMD EPYC).", "Together these used 4.5 vCPU-hours."]}}